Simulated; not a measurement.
{"formula": "La2NiPdN", "space_group": "P4/mmm", "property": "magnetic moments under pressure", "method": {"name": "r²SCAN, from cells of slightly less and more volume with the shape and atoms relaxed, at 0 K", "program": "dft", "known_error": "In our tests of r²SCAN on three strongly magnetic metals, the net moment's fall with pressure was within 12% of the measured one in two of them, but three times too small in YFe₂, and in 29 crystals whose d ln m/d ln V was 1 or more, another meta-GGA found no magnetic order in half, and typically differed by a factor of two in the rest."}, "caution": "The crystal's structure or ground state is in some doubt; see the notes after the results.", "values": {"log_moment_slope_with_log_volume": 3.2, "hydrostatic_bulk_modulus_GPa": 102}, "structure": {"cell": {"a": 5.187, "c": 3.676}, "sites": [["La", "2e", 0, 0.5, 0.5], ["Ni", "1a", 0, 0, 0], ["Pd", "1c", 0.5, 0.5, 0], ["N", "1b", 0, 0, 0.5]], "relaxed_in": "r²SCAN", "starting_structure": "a calculated one from the Alexandria database"}, "ground_state": {"method": "r²SCAN", "program": "dft", "energy_above_hull_meV_per_atom": 98, "magnetic_order": "ferromagnetic"}, "notes_on_the_results": {"notes": ["With 2% less and more volume (steps of 0.02 in ln V), and the shape and atoms relaxed, in the same magnetic order, the pressure changes by +2.13 and −1.95 GPa, which is a bulk modulus of 102 GPa. Each 1% of volume changes a by 0.40% and c by 0.21%.", "The integral of the spin density's size, which is 0.13 μB per atom, changes by −5.61% when squeezed and by +7.18% when stretched, so d ln m/d ln V is 3.20. The net moment changes by −0.024 and +0.033 μB per formula unit.", "The remaining notes are on the crystal's structure and ground state.", "DFT often gives a metal weak moments that the real one lacks, so this one's may not be real."]}, "run_times": {"this_property": ["r²SCAN relaxation in a fixed cell, 7 runs (5 atoms, 882 k-points, spin-polarised, 1 step): 6 to 24 s each on 16 vCPUs, summing to 1.7 min."]}}